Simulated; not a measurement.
{"formula": "MgCo", "space_group": "Fd-3m", "property": "a calculation that gave no result", "of": {"calculation": "the Raman spectrum"}, "method": {"name": "the Raman spectrum, for the crystal as relaxed in r²SCAN", "program": "dft"}, "notes": ["The remaining notes are on the crystal's structure and ground state.", "r²SCAN puts the magnetic metals Cr, Fe and Co too low in energy beside many of their compounds, so one that has been made can seem unstable, most of all where that element is among its competing phases.", "r²SCAN can give a metal moments that are too large, or that the real one lacks, and can choose the wrong order."], "structure": {"origin_choice": 2, "cell": {"a": 11.351}, "sites": [["Mg", "48f", 0.4256, 0.125, 0.125], ["Co", "16c", 0, 0, 0], ["Co", "32e", 0.2016, 0.2016, 0.2016]], "relaxed_in": "r²SCAN", "starting_structure": "a calculated one from the Materials Project"}, "ground_state": {"method": "r²SCAN", "program": "dft", "energy_above_hull_meV_per_atom": 42, "magnetic_order": "ferromagnetic"}, "notes_on_the_results": {"notes": ["The electrons, or their response, did not reach self-consistency."]}, "run_times": {"this_calculation": ["r²SCAN finite-difference Γ-point phonons with their ground state, with its SCF unconverged, 2 runs (24 atoms, 6×6×6 k-mesh, spin-polarised): 13 to 27 min each on 16 vCPUs (AMD EPYC)."]}}